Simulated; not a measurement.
{"formula": "Pd2Si", "space_group": "R-3m", "property": "plasma frequency and Fermi velocity", "method": {"name": "r²SCAN", "program": "The DFT code and BoltzTraP2 26.3.1", "known_error": "In our tests on 28 metals, its plasma frequencies missed the measured ones by 13% in the median and were mostly too high, most of all in the magnets Fe and FeSn, at 1.7 and 2.6 times the measured."}, "notes": ["BoltzTraP2 interpolated the bands from 264 irreducible k-points. The sums over the Fermi surface are at 300 K, without spin–orbit coupling. The plasma frequency is Drude's, unscreened. All electrons are taken to have one mean free path λ, which isn't calculated. Correlations that make electrons heavier are left out."], "values": {"plasma_frequency_eV": 6.14, "rms_fermi_velocity_1e5_m_per_s": 10.0, "resistivity_times_mean_free_path_1e-16_ohm_m2": 13.3, "lowest_plasma_frequency_eV": 5.69, "highest_plasma_frequency_eV": 6.35, "resistivity_times_mean_free_path_along_best_axis_1e-16_ohm_m2": 12.7, "resistivity_times_mean_free_path_along_worst_axis_1e-16_ohm_m2": 14.5}, "measured": ["Measured on Pd2Si (P-62m): plasma energy 2.8 eV (Drude fit to optical constants)."], "structure": {"cell": {"a": 4.024, "c": 19.014}, "sites": [["Pd", "6c", 0, 0, 0.1256], ["Pd", "6c", 0, 0, 0.291], ["Si", "6c", 0, 0, 0.4209]], "relaxed_in": "r²SCAN", "starting_structure": "a calculated one from the Alexandria database"}, "ground_state": {"method": "r²SCAN", "program": "dft", "energy_above_hull_meV_per_atom": 85, "magnetic_order": "none"}, "notes_on_the_results": {"notes": ["The plasma frequency is 6.35 eV in the ab plane and 5.69 along c, with a root mean square of 6.14. On their own k-mesh, these sums have 0.21 states per eV and atom at the Fermi level.", "The resistivity times λ is 12.7 × 10⁻¹⁶ Ω m² in the ab plane and 14.5 along c, with a harmonic mean of 13.3.", "The remaining notes are on the crystal's structure and ground state.", "The crystal lies 85 meV per atom above another structure of this formula, a measured one (COD 9017376) in space group P-62m."]}, "run_times": {"this_property": ["r²SCAN single point with band energies, 3 runs (6 atoms, 500 k-points): from 16 s (bands at 98 k-points) to 20 s (bands at 264 k-points) on 4 vCPUs (AMD EPYC), summing to 55 s.", "BoltzTraP2, band interpolation and Boltzmann transport, 2 runs (6 atoms, 4 bands): 14 s (264 irreducible k-points) and 15 s (98 irreducible k-points) on 4 vCPUs (AMD EPYC).", "Together these used 5.6 vCPU-minutes."]}}